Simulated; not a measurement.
{"formula": "Bi3Ga5O12", "space_group": "Ia-3d", "property": "spin–orbit splittings at the band edges", "method": {"name": "r²SCAN with spin–orbit coupling", "program": "dft", "known_error": "In our tests on 11 semiconductors with no atom heavier than tellurium, r²SCAN's split-off energies were typically 5% under the measured ones (in Carrier and Wei, arXiv:cond-mat/0403409), while its gaps are usually too narrow, and its spin splittings have had only one test against measurement (Sakano et al., arXiv:1205.3005)."}, "notes": ["The bands, and so the gap, were made self-consistent with spin–orbit coupling, with no atom moved.", "The crystal has an inversion, which with time reversal keeps every level twofold, so no band's spins are split.", "Coordinates of k are in the reciprocal axes of the conventional cell.", "The remaining notes are on the crystal's structure and ground state.", "With spin–orbit coupling a gap in r²SCAN is usually too narrow, so it needn't be nearer the real one than the gap without."], "caution": "The crystal's structure or ground state is in some doubt; see the notes after the results.", "values": {"r²SCAN_gap_without_the_coupling_eV": 3.65, "r²SCAN_gap_with_the_coupling_eV": 3.06, "valence_top_at": "Γ", "conduction_bottom_at": "near k = (0.5, 0.42, 0.42)", "valence_spin_splitting_meV": 0, "valence_spin_splitting_coefficient_α_eV_Å": 0, "conduction_spin_splitting_meV": 0, "conduction_spin_splitting_coefficient_α_eV_Å": 0}, "structure": {"cell": {"a": 12.534}, "sites": [["Bi", "24c", 0.125, 0, 0.25], ["Ga", "16a", 0, 0, 0], ["Ga", "24d", 0.375, 0, 0.25], ["O", "96h", 0.0311, 0.0514, 0.6478]], "relaxed_in": "r²SCAN", "starting_structure": "a calculated one from the Alexandria database"}, "ground_state": {"method": "r²SCAN", "program": "dft", "energy_above_hull_meV_per_atom": 25, "magnetic_order": "none"}, "notes_on_the_results": {"notes": ["Without the coupling, neither edge is a threefold level that lies clear of the other bands, so no split-off energy is given.", "The remaining notes are on the crystal's structure and ground state.", "The ground state's band edges weren't searched for again with spin–orbit coupling, so its gap with that may be too wide.", "Without spin–orbit coupling, a wide gap in r²SCAN of an oxide of Bi is typically within about 10% of the measured edge of absorption."]}, "run_times": {"this_property": ["r²SCAN+SOC single point with band energies (80 atoms, 3×3×3 k-mesh, with a search for the band edges over many further k-points): 97 s on 16 vCPUs (AMD EPYC)."]}}